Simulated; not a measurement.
{"formula": "KLaRhO3", "space_group": "C2/m", "property": "band gap", "method": {"name": "HSE06, without phonons or spin–orbit coupling", "program": "dft", "known_error": "In our tests HSE06 left no gap in two magnets that are measured to have one of about 1 eV or more."}, "notes": ["The calculation keeps the crystal's symmetry, so it could miss a gap that needs orbitals or charges to order, or atoms to pair.", "Spin–orbit coupling, which is left out, can open a gap in a partly filled 4d or 5d shell.", "An atomic sphere holds only a third to three quarters of a 4d or 5d ion's spin.", "The remaining notes are on the crystal's structure and ground state.", "Without a U, r²SCAN can turn an insulating oxide or halide with moments into a metal.", "r²SCAN can give a metal moments that are too large, or that the real one lacks, and can choose the wrong order."], "caution": "The crystal's structure or ground state is in some doubt; see the notes after the results.", "values": {"band_gap_eV": 0.0, "sizes_of_the_largest_moments_within_atomic_spheres_μB": {"Rh": 0.59, "O": 0.27}}, "structure": {"cell": {"a": 13.545, "b": 3.874, "c": 7.588, "beta": 105.78}, "sites": [["K", "4i", 0.1406, 0, 0.0635], ["La", "4i", 0.1526, 0, 0.5844], ["Rh", "4i", 0.4941, 0, 0.7164], ["O", "4i", 0.0066, 0, 0.2864], ["O", "4i", 0.3332, 0, 0.6322], ["O", "4i", 0.3482, 0, 0.2168]], "relaxed_in": "r²SCAN", "starting_structure": "a calculated one from the Alexandria database"}, "ground_state": {"method": "r²SCAN", "program": "dft", "energy_above_hull_meV_per_atom": 50, "band_gap_eV": 0.0, "magnetic_order": "antiferromagnetic", "kind_of_order_is_decided_in_this_method": false}, "notes_on_the_results": {"notes": ["The remaining notes are on the crystal's structure and ground state.", "The magnetic order is undecided, since the lowest states are too close to rank with confidence.", "The ground state leaves out spin–orbit coupling, which is strong on Rh, and can change or remove the moments, and with them the order and any gap."]}, "run_times": {"this_property": ["HSE06 single point with band energies, 2 runs (12 atoms, 80 k-points, bands at 4 k-points, spin-polarised): 63 s to 1.9 min each on 16 vCPUs (Intel Xeon).", "PBEsol+U single point, 2 runs (12 atoms, 16 k-points, spin-polarised): 11 to 12 s each on 4 vCPUs (Intel Xeon).", "PBEsol+U search for the lowest filling of the orbitals (12 atoms, 16 k-points, spin-polarised, light settings): 64 s on 4 vCPUs (Intel Xeon).", "Together these used 54 vCPU-minutes."]}}